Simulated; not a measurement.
{"material": "amorphous Ta₈₇Te₁₃ oxide", "nominal_atomic_percent": {"O": 70.89, "Ta": 25.33, "Te": 3.78}, "how_its_cells_were_made": "The learned potential PET-MAD-S 1.6 cooled 6 melts of about 102 atoms (starting temperature 4000 to 4500 K) at 88 to 99 K/ps, with its pressure corrected to DFT's, to 45% of their starting temperature, and then to 300 K in a few ps. VASP, in r²SCAN+rVV10 without spin, then relaxed each glass's atoms and volume at 0 K. Springs kept the hot anions from pairing. So fast a quench leaves more disorder than a real glass has, and the composition may really crystallise or unmix.", "cell": "Number 3 of 6. One cell's values scatter about the glass's.", "atoms_in_the_cell": {"O": 73, "Ta": 26, "Te": 4}, "structure": {"method": "A learned potential's quench, last relaxed in r²SCAN+rVV10 by our DFT code.", "cubic_cell_side_angstrom": 11.384, "positions_angstrom": {"O": [[10.24, 3.86, 6.86], [0.34, 4.07, 0.44], [0.64, 9.58, 5.08], [2.3, 8.43, 0.39], [2.01, 2.28, 1.32], [3.35, 5.85, 6.07], [0.61, 4.91, 4.76], [10.17, 0.61, 9.21], [5.81, 0.0, 2.95], [3.31, 10.12, 9.69], [9.0, 4.47, 0.39], [2.85, 0.58, 7.01], [8.53, 6.38, 9.27], [7.28, 9.07, 1.76], [0.37, 2.94, 9.09], [4.61, 8.81, 1.8], [3.37, 11.0, 1.08], [10.66, 9.37, 10.69], [7.45, 7.74, 7.05], [1.13, 0.33, 3.05], [4.74, 9.17, 4.52], [6.07, 5.71, 10.38], [4.34, 7.6, 10.58], [3.65, 8.62, 6.92], [10.93, 6.34, 10.59], [5.89, 2.5, 7.86], [10.76, 1.17, 6.53], [9.93, 6.13, 5.81], [1.22, 4.75, 7.3], [5.42, 4.15, 5.44], [10.0, 11.23, 4.27], [2.27, 5.41, 10.02], [0.64, 6.48, 1.84], [10.46, 8.21, 8.37], [10.24, 1.95, 0.13], [4.57, 4.02, 0.36], [5.11, 10.93, 7.6], [5.35, 5.77, 2.7], [6.1, 3.59, 3.09], [8.48, 11.24, 11.21], [4.2, 4.72, 8.93], [5.64, 1.4, 5.63], [8.94, 3.16, 9.32], [8.1, 4.47, 4.82], [3.35, 0.55, 4.23], [2.94, 7.29, 3.8], [5.69, 10.1, 10.85], [0.84, 0.5, 11.0], [4.3, 2.19, 2.55], [10.12, 2.68, 4.4], [6.49, 5.36, 7.71], [7.38, 8.98, 4.29], [5.68, 6.76, 5.18], [7.75, 6.51, 3.3], [1.34, 9.05, 2.61], [8.09, 8.75, 10.12], [3.33, 5.96, 1.22], [7.53, 10.25, 7.96], [9.71, 9.29, 6.19], [8.42, 1.77, 7.03], [1.37, 9.9, 7.72], [3.27, 3.46, 7.1], [10.06, 8.61, 3.29], [10.52, 10.77, 1.61], [7.63, 11.23, 5.76], [2.58, 2.63, 10.07], [1.77, 2.53, 5.24], [9.3, 7.2, 0.87], [0.77, 7.14, 6.67], [10.04, 5.14, 2.81], [3.05, 4.36, 3.65], [7.74, 1.69, 3.91], [6.96, 0.86, 9.26]], "Ta": [[5.18, 4.05, 7.3], [3.99, 7.52, 5.34], [9.78, 7.77, 10.04], [0.97, 2.38, 11.08], [3.94, 9.32, 11.37], [2.81, 0.86, 2.3], [10.17, 2.1, 8.1], [4.19, 5.67, 10.74], [7.27, 10.49, 9.98], [0.15, 8.86, 6.78], [5.91, 1.71, 3.87], [3.33, 10.26, 7.85], [6.64, 0.72, 7.34], [8.56, 7.91, 2.45], [4.34, 4.25, 2.22], [6.5, 5.28, 4.21], [2.29, 4.01, 8.78], [9.22, 1.2, 5.2], [2.2, 7.44, 2.0], [10.01, 4.56, 4.57], [5.86, 9.54, 3.07], [10.44, 11.15, 11.17], [2.24, 4.38, 5.38], [7.9, 9.28, 6.18], [11.32, 10.09, 3.27], [10.62, 5.48, 0.91]], "Te": [[8.55, 2.79, 11.1], [10.82, 5.64, 7.41], [6.76, 6.86, 8.87], [1.82, 0.67, 5.41]]}}, "density": {"method": "The volume that VASP's r²SCAN+rVV10 gave after the learned potential's quench.", "known_error": "It was 4% from the measured density (root mean square) in 45 oxide glasses and dense films.", "g_per_cm3": 7.19}, "thermal_conductivity": {"method": "Calculated by the harmonic theory of Allen and Feldman, in r²SCAN+rVV10 without spin, by our plane-wave PAW DFT code. That relaxed the cell's atoms again at its volume, to 0.003 eV/Å, and found its force constants by perturbation theory, at 500 eV and Γ. They were interpolated to 4×4×4 wavevectors, with the long-ranged forces of the Born charges. A mode's diffusivity sums its couplings to the others by the heat flux, and we gave that sum's delta function a Gaussian's standard deviation of 1 meV, which is four spacings of the lower half of the modes. The modes have Bose–Einstein statistics, and the structure is frozen at every temperature. Anharmonicity, the long free paths of sound waves, any electrons' heat and a film's interfaces are left out.", "known_error": "It usually reads low, and it failed its check on films. For about 55 bulk oxide glasses at room temperature, it gave a median 0.8 of the measured value, and 0.65 to 1.1 for eight in ten. About a quarter of those were measured as diffusivities, which we multiplied by our own heat capacities. For 19 oxide and nitride films the median was 0.8 too, but that range was 0.5 to 1.6, and it predicted the changes between one laboratory's films no better than assuming none. In–Zn and In–Ga–Zn oxides read 0.45 to 0.75, and no oxide of Hf or Zr could be checked. Other temperatures are nearly unchecked, and the cold values can be much lower still, as Si₃N₄'s was at 100 K.", "cautions": ["Some of these results are doubtful; see the notes after them."], "at_300_k_w_per_m_k": 0.647, "along_x_y_and_z_at_300_k_w_per_m_k": [0.616, 0.674, 0.65], "by_temperature_w_per_m_k": {"100 K": 0.362, "150 K": 0.474, "200 K": 0.551, "250 K": 0.606, "300 K": 0.647, "400 K": 0.7, "500 K": 0.732, "600 K": 0.752}, "notes_on_the_results": {"cautions": ["In this cell, some interpolated modes away from Γ are imaginary, and are left out."]}}, "dielectric_response": {"method": "Perturbation theory in r²SCAN+rVV10 by our DFT code, on a shifted 2×2×2 mesh, with the ions' part from the harmonic modes at Γ. One soft mode can dominate that part in a cell.", "known_error": "These weren't themselves checked against measurements. In 356 oxide cells both constants were a median 2% above those of a method in VASP, whose static constant erred by about 25% against measured oxides. That one was 1.6 to 1.8 times too high for five of nine films with much La or Zr, and only 0.4 to 0.6 of the four highest measured constants, those of Nb₂O₅, SrTa₂O₆, LaLuO₃ and a bismuth borate.", "electronic_dielectric_constant": 4.32, "static_dielectric_constant": 20.3, "mean_born_charges_e": {"O": -2.51, "Ta": 6.39, "Te": 4.31}}, "run_times": ["r²SCAN+rVV10 relaxation, perturbation theory with a field and Allen–Feldman sums in our DFT code (103 atoms): 698 s on 16 vCPUs (AMD EPYC)."]}